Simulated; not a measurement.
{"formula": "Na14Al4O13", "space_group": "P2_1/c", "property": "Bader charges", "method": {"name": "r²SCAN, with Bader's analysis of the density", "program": "our DFT code", "known_error": "In our tests on over 100 crystals, our DFT code's and VASP's mean charges of an element differed by 0.01 e in the median, and by about 0.3 e at most, in perchlorates, where our DFT code's match a calculation with all the electrons."}, "notes": ["A Bader charge is not an oxidation state: in a salt it's usually smaller, and in an alloy it also counts how the atoms share the space.", "Our own script averages the atoms' charges, and gives any maximum of the density on a bond between two like atoms of a non-metal or metalloid to those atoms.", "The remaining notes are on the crystal's structure and ground state.", "The gap in r²SCAN is typically 20 to 30% too narrow, by our tests."], "structure": {"cell": {"a": 5.926, "b": 27.034, "c": 5.93, "beta": 119.61}, "sites": [["Na", "4e", 0.2154, 0.2243, 0.4406], ["Na", "4e", 0.209, 0.7182, 0.9495], ["Na", "4e", 0.2185, 0.1123, 0.464], ["Na", "4e", 0.2328, 0.0003, 0.4646], ["Na", "4e", 0.2501, 0.6111, 0.9639], ["Na", "4e", 0.3492, 0.0539, 0.9983], ["Na", "4e", 0.3677, 0.6604, 0.5057], ["Al", "4e", 0.1561, 0.1652, 0.0009], ["Al", "4e", 0.1649, 0.555, 0.4995], ["O", "2a", 0, 0, 0], ["O", "4e", 0.0284, 0.1049, 1.0002], ["O", "4e", 0.0625, 0.7103, 0.5069], ["O", "4e", 0.1809, 0.1702, 0.7183], ["O", "4e", 0.1822, 0.5568, 0.2145], ["O", "4e", 0.4556, 0.1707, 0.2885], ["O", "4e", 0.4648, 0.557, 0.7846]], "relaxed_in": "r²SCAN", "starting_structure": "a measured one from the Crystallography Open Database"}, "values": {"mean_charges_e": {"Na": 0.85, "Al": 2.53, "O": -1.7}, "mean_basin_volumes_Å3": {"Na": 9.2, "Al": 3.5, "O": 20.8}}, "ground_state": {"method": "r²SCAN", "program": "our DFT code", "energy_above_hull_meV_per_atom": 0, "magnetic_order": "none"}, "run_times": {"this_property": ["Our DFT code, r²SCAN single point with Bader charges (62 atoms, 48 k-points): 43 s on 16 vCPUs (AMD EPYC)."]}}